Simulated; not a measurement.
{"formula": "Sr6N2Te3", "space_group": "R-3c", "property": "electronic permittivity and Born charges", "method": {"name": "HSE06 perturbation theory, with the ions held, on the structure from r²SCAN+rVV10", "program": "dft", "known_error": "In our tests of HSE06 on 19 crystals without moments, the electronic permittivity was typically 2% from the measured one, and at worst 35% too low."}, "notes": ["The indices and the reflectance, at normal incidence, hold well below the gap and above the vibrations, and the polarisability is by Clausius and Mossotti's relation. A single permittivity is a mean over directions, and the single index and the reflectance follow from the mean electronic permittivity. The principal indices are listed lowest first, and the birefringence is their spread.", "Tensors have x along a and y in the plane of a and b, and a Born tensor is that of the atom at its site's listed position, with a row for each direction of the field. An element's sites are numbered in the structure's order.", "The structure's stability wasn't tested in HSE06.", "The values leave out spin–orbit coupling.", "The remaining notes are on the crystal's structure and ground state.", "The gap in r²SCAN+rVV10 is typically 20 to 30% too narrow, by our tests."], "values": {"electronic_permittivity": 5.61, "refractive_index": 2.37, "principal_refractive_indices": [2.341, 2.381, 2.381], "birefringence": 0.041, "reflectance_below_the_gap": 0.165, "electronic_polarisability_Å3_per_formula_unit": 46.1, "electronic_permittivity_tensor": [[5.67, 0, 0], [0, 5.67, 0], [0, 0, 5.48]], "born_charges_e": [{"site": "Sr", "mean": 2.35, "tensor": [[2.29, -0.13, 0.03], [-0.13, 2.4, -0.01], [0.03, -0.02, 2.35]]}, {"site": "N1", "mean": -3.31, "tensor": [[-2.93, 0, 0], [0, -2.93, 0], [0, 0, -4.08]]}, {"site": "N2", "mean": -3.71, "tensor": [[-3.63, -0.09, 0], [0.09, -3.63, 0], [0, 0, -3.87]]}, {"site": "Te", "mean": -2.36, "tensor": [[-2.47, 0, 0], [0, -2.55, -0.11], [0, -0.13, -2.06]]}]}, "structure": {"cell": {"a": 12.637, "c": 13.842}, "sites": [["Sr", "36f", 0.0253, 0.1638, 0.3807], ["N", "6a", 0, 0, 0.25], ["N", "6b", 0, 0, 0], ["Te", "18e", 0.3799, 0, 0.25]], "relaxed_in": "r²SCAN+rVV10", "starting_structure": "a guess, made by putting other elements into another crystal's structure, and relaxing or resizing it with learned potentials"}, "ground_state": {"method": "r²SCAN+rVV10", "program": "dft", "energy_above_hull_meV_per_atom": 0, "magnetic_order": "none"}, "run_times": {"this_property": ["HSE06 single point (22 atoms, 2×2×2 k-mesh): 11 s on 16 vCPUs (AMD EPYC).", "HSE06 DFPT permittivity and Born charges with their ground state (22 atoms, 2×2×2 k-mesh, further k-points of its own for the field's response): 3.1 min on 32 vCPUs (AMD EPYC).", "Together these used 1.7 vCPU-hours."]}}